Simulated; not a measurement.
{"formula": "C10H8ClN3O4", "space_group": "P-1", "property": "band gap", "method": {"name": "HSE06, without phonons or spin–orbit coupling, but for the values that name the coupling", "program": "dft", "known_error": ""}, "notes": ["Coordinates of k are in the reciprocal axes of the conventional cell."], "structure": {"cell": {"a": 6.215, "b": 7.615, "c": 12.516, "alpha": 94.16, "beta": 101.1, "gamma": 112.26}, "sites": [["C", "2i", 0.0217, 0.2532, 0.2387], ["C", "2i", 0.0418, 0.9135, 0.7163], ["C", "2i", 0.1085, 0.2454, 0.4616], ["C", "2i", 0.1379, 0.4267, 0.3111], ["C", "2i", 0.166, 0.1068, 0.7863], ["C", "2i", 0.2337, 0.622, 0.3028], ["C", "2i", 0.2957, 0.6038, 0.4824], ["C", "2i", 0.3314, 0.7314, 0.4091], ["C", "2i", 0.3368, 0.2735, 0.9685], ["C", "2i", 0.4333, 0.2282, 0.0778], ["H", "2i", 0.0148, 0.7466, 0.8491], ["H", "2i", 0.1447, 0.2477, 0.5504], ["H", "2i", 0.2113, 0.3413, 0.9728], ["H", "2i", 0.2903, 0.1323, 0.1107], ["H", "2i", 0.417, 0.8858, 0.4276], ["H", "2i", 0.445, 0.8415, 0.9305], ["H", "2i", 0.4797, 0.3641, 0.9336], ["H", "2i", 0.5323, 0.3622, 0.1362], ["O", "2i", 0.1422, 0.5876, 0.1159], ["O", "2i", 0.208, 0.0929, 0.8928], ["O", "2i", 0.2215, 0.2566, 0.7492], ["O", "2i", 0.3278, 0.876, 0.2116], ["N", "2i", -0.0022, 0.9159, 0.6057], ["N", "2i", 0.1789, 0.4185, 0.4243], ["N", "2i", 0.2343, 0.6993, 0.2044], ["Cl", "2i", 0.3717, 0.6459, 0.622]], "relaxed_in": "r²SCAN+rVV10", "starting_structure": "a measured one from the Crystallography Open Database"}, "values": {"band_gap_eV": 2.62, "gap_type": "indirect, but nearly direct", "valence_top_at": "Γ", "conduction_bottom_at": "zone-boundary point k = (0, 0, 0.5)", "least_direct_gap_eV": 2.63, "least_direct_gap_at": "zone-boundary point k = (0, 0, 0.5)", "band_gap_with_spin_orbit_eV": 2.62}, "ground_state": {"method": "r²SCAN+rVV10", "program": "dft", "energy_above_hull_meV_per_atom": 403, "band_gap_eV": 1.99, "magnetic_order": "none"}, "notes_on_the_results": {"notes": ["At their nearest, the two edges' k-points lie 0.26 Å⁻¹ apart.", "Spin–orbit coupling doesn't change the gap in r²SCAN on this structure, and so is taken not to change HSE06's."]}, "run_times": {"this_property": ["HSE06 single point with band energies (52 atoms, 18 k-points, bands at 6 k-points): 32 s on 32 vCPUs (Intel Xeon).", "r²SCAN single point, 2 runs (52 atoms): 10 s (18 k-points) and 33 s (90 k-points) on 16 vCPUs (Intel Xeon).", "r²SCAN single point with band energies, 2 runs (52 atoms, 18 k-points): 20 s (bands at 16 k-points) and 32 s (bands at 81 k-points) on 16 vCPUs (Intel Xeon).", "r²SCAN+SOC single point with band energies (52 atoms, 18 k-points, with a search for the band edges over many further k-points): 34 s on 16 vCPUs (Intel Xeon).", "Together these used 51 vCPU-minutes.", "Of these, the runs added for a study of the band edges with spin–orbit coupling (methods run: r²SCAN, r²SCAN+SOC) used 34 vCPU-minutes.", "A calculation may also rest on runs that weren't added for it."]}}